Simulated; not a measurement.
{"formula": "Sr3GeO5", "space_group": "I4/mcm", "property": "spin–orbit splittings at the band edges", "method": {"name": "r²SCAN with spin–orbit coupling", "program": "dft", "known_error": "In our tests on 11 semiconductors with no atom heavier than tellurium, r²SCAN's split-off energies were typically 5% under the measured ones (in Carrier and Wei, arXiv:cond-mat/0403409), while its gaps are usually too narrow, and its spin splittings have had only one test against measurement (Sakano et al., arXiv:1205.3005)."}, "notes": ["The bands, and so the gap, were made self-consistent with spin–orbit coupling, with no atom moved.", "The crystal has an inversion, which with time reversal keeps every level twofold, so no band's spins are split.", "The remaining notes are on the crystal's structure and ground state.", "The gap in r²SCAN is typically 20 to 30% too narrow, by our tests."], "caution": "The crystal's structure or ground state is in some doubt; see the notes after the results.", "values": {"r²SCAN_gap_without_the_coupling_eV": 3.43, "r²SCAN_gap_with_the_coupling_eV": 3.43, "valence_top_at": "Γ", "conduction_bottom_at": "Γ", "valence_spin_splitting_meV": 0, "valence_spin_splitting_coefficient_α_eV_Å": 0, "conduction_spin_splitting_meV": 0, "conduction_spin_splitting_coefficient_α_eV_Å": 0}, "structure": {"cell": {"a": 6.882, "c": 11.233}, "sites": [["Sr", "4a", 0, 0, 0.25], ["Sr", "8h", 0.1803, 0.6803, 0], ["Ge", "4b", 0, 0.5, 0.25], ["O", "4c", 0, 0, 0], ["O", "16l", 0.1408, 0.6408, 0.347]], "relaxed_in": "r²SCAN", "starting_structure": "a guess, made by putting other elements into a known structure and scaling its cell"}, "ground_state": {"method": "r²SCAN", "program": "dft", "energy_above_hull_meV_per_atom": 24, "magnetic_order": "none"}, "notes_on_the_results": {"notes": ["Without the coupling, the valence edge at Γ has three levels within 253 meV. With it, the second pair of levels there lies 3.3 meV lower than the first, and the third 255 meV lower. The closest fit to one threefold level has a split-off energy of 5.0 meV. That doesn't count as a value, since unrelated levels can fit so small an energy by chance.", "Without the coupling, the conduction edge isn't a threefold level that lies clear of the other bands, so it gets no split-off energy.", "The remaining notes are on the crystal's structure and ground state.", "Another structure of this formula, one from the Materials Project in space group P4/ncc, lies 18 meV per atom below the crystal."]}, "run_times": {"this_property": ["r²SCAN+SOC single point with band energies (18 atoms, 32 k-points, with a search for the band edges over many further k-points): 19 s on 16 vCPUs (AMD EPYC)."]}}